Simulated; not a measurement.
{"formula": "MgCd4Te5", "space_group": "I-4m2", "property": "surface energy and band edges", "of": {"face": "(1 0 0)", "termination": "MgCd4Te5, with MgCd4Te5 at 2.30 Å beneath it as cut"}, "method": {"name": "r²SCAN+rVV10 on a slab, with HSE06 for the band edges that are marked so", "program": "dft", "known_error": "In our tests on ten faces, ionisation energies were on average 0.4 eV off in HSE06 and 0.8 in r²SCAN, and up to 1.1 and 1.7 too low (MgO), and seven faces' affinities 0.3 and 0.4 eV off on average, and up to 0.9 and 1.2; the surface energy is untested."}, "notes": ["The cut breaks 5.4 Cd–Te (2.82 to 2.83 Å) and 1.3 Mg–Te (2.79 Å) bonds per nm², for the two new faces together.", "The slab is bare and stoichiometric. A learned potential (PET-OMat) chose its cut and starting positions, from which r²SCAN+rVV10 relaxed it, with its middle held. A reconstruction may have been missed.", "The remaining notes are on the crystal's structure and ground state.", "The gap in r²SCAN+rVV10 is typically 20 to 30% too narrow, by our tests.", "With spin–orbit coupling a gap in r²SCAN+rVV10 is usually too narrow, so it needn't be nearer the real one than the gap without."], "structure": {"cell": {"a": 4.602, "c": 32.477}, "sites": [["Mg", "2a", 0, 0, 0], ["Cd", "4e", 0, 0, 0.1997], ["Cd", "4e", 0, 0, 0.4009], ["Te", "2c", 0, 0.5, 0.25], ["Te", "4f", 0, 0.5, 0.0484], ["Te", "4f", 0, 0.5, 0.6494]], "relaxed_in": "r²SCAN+rVV10", "starting_structure": "a calculated one, made by putting other elements into a structure from the Materials Project or the Crystallography Open Database and relaxing it with the learned potential PET-OMat", "slab": {"atoms": 80, "thickness_A": 18.4, "surface_cell": {"a": 4.6, "b": 32.48, "gamma": 90.0}}}, "values": {"surface_energy_J_per_m2": 0.39, "ionisation_energy_eV": 5.63, "electron_affinity_eV": 4.16, "ionisation_energy_hse06_eV": 5.85, "electron_affinity_hse06_eV": 4.0, "gap_at_face_eV": 1.47, "tensile_surface_stress_averaged_over_directions_N_per_m": 0.3, "outer_atoms_move_out_from_slab_middle_A": {"Te": 0.22, "Cd": -0.6, "Mg": -0.54}}, "ground_state": {"method": "r²SCAN+rVV10", "program": "dft", "energy_above_hull_meV_per_atom": 1, "magnetic_order": "none"}, "notes_on_the_results": {"notes": ["The values leave out spin–orbit coupling, which takes the crystal's gap from 1.47 to 1.22 eV, and can move both band edges."]}, "run_times": {"this_property": ["The learned potential PET-OMat, first guess at the structure, which DFT may not use (10 atoms): 7 s on 4 vCPUs (Intel Xeon).", "The learned potential PET-OMat, screening and relaxations of candidate slabs, 4 runs (at most 128 atoms): from 29 s (1 face) to 4.8 min (14 faces) on 16 vCPUs (Intel Xeon), summing to 6.8 min.", "r²SCAN+rVV10 relaxation in a fixed cell, 2 runs (cell with vacuum): 51 s (20 atoms, 9 k-points, 5 steps) and 3.4 min (50 atoms, 3 k-points, 4 steps) on 4 vCPUs (Intel Xeon 6975P-C).", "r²SCAN+rVV10 relaxation in a fixed cell (50 atoms, 4 k-points, cell with vacuum, 4 steps): 5 s on one H100 GPU.", "r²SCAN+rVV10 single point, 6 runs: from 13 s (10 atoms, 44 k-points) to 2.8 min (50 atoms, 5 k-points, cell with vacuum) on 4 vCPUs, summing to 7.2 min.", "r²SCAN+rVV10 relaxation in a fixed cell, 3 runs (cell with vacuum, 5 steps): from 55 s (40 atoms, 9 k-points) to 2.4 min (80 atoms, 3 k-points) on 16 vCPUs (Intel Xeon), summing to 4.3 min.", "r²SCAN+rVV10 relaxation in a fixed cell (20 atoms, 9 k-points, cell with vacuum, 6 steps): 1.9 min on 4 vCPUs (AMD EPYC 7R43).", "r²SCAN+rVV10 relaxation in a fixed cell (80 atoms, 4 k-points, cell with vacuum, 5 steps): 7 s on one H100 GPU.", "r²SCAN+rVV10 single point, 9 runs (cell with vacuum): from 11 s (50 atoms, 2 k-points) to 8.5 min (50 atoms, 48 k-points) on 16 vCPUs, summing to 19 min.", "r²SCAN+rVV10 single point, 6 runs: from 26 s (20 atoms, 4 k-points, cell with vacuum) to 5.0 min (10 atoms, 720 k-points) on 4 vCPUs (Intel Xeon), summing to 9.3 min.", "r²SCAN+rVV10 single point, 2 runs (cell with vacuum): 5 s (50 atoms, 10 k-points) and 5 s (80 atoms, 5 k-points) on one H100 GPU.", "r²SCAN+rVV10 single point with band energies, 3 runs (cell with vacuum): from 31 s (40 atoms, 16 k-points, bands at 13 k-points) to 3.4 min (80 atoms, 4 k-points, bands at 10 k-points) on 16 vCPUs, summing to 5.6 min.", "r²SCAN+rVV10 single point with band energies, 2 runs (10 atoms, bands at 1 k-point): 7 s (25 k-points) and 14 s (49 k-points) on 4 vCPUs (Intel Xeon).", "r²SCAN+rVV10 single point with band energies (80 atoms, 5 k-points, bands at 13 k-points, cell with vacuum): 10 s on one H100 GPU.", "HSE06 single point (10 atoms, 49 k-points): 13 s on 16 vCPUs (AMD EPYC).", "HSE06 single point, 4 runs (cell with vacuum): from 41 s (20 atoms, 4 k-points) to 3.9 min (50 atoms, 3 k-points) on 16 vCPUs, summing to 6.6 min.", "Together these used 13 vCPU-hours and 32 s of an H100.", "These runs were for 6 cuts of its faces together."]}}